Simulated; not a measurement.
{"formula": "NH4BeF3", "space_group": "P2_1/c", "property": "phonon spectrum", "method": {"name": "harmonic phonons by finite displacements in r²SCAN+rVV10", "program": "Our DFT code for the forces and phonopy 4.13 for the interpolation, with our own scripts for the force constants and sums", "known_error": "In our tests of r²SCAN, 11 of 136 crystals with a measured structure had an imaginary mode, and in 7 crystals whose lowest mode was at 20i to 73i cm⁻¹, VASP's lay within 9 cm⁻¹ of it."}, "notes": ["The LO–TO splitting is from Born charges and ε∞ found by perturbation theory in our DFT code with r²SCAN.", "The optical frequencies at Γ are without the shift of the longitudinal modes.", "The zone's boundary is listed only where a wave doubles the cell.", "A negative frequency is an imaginary one.", "Wavevectors q are in the reciprocal axes of the conventional cell.", "The remaining notes are on the crystal's structure and ground state.", "The gap in r²SCAN+rVV10 is typically 20 to 30% too narrow, by our tests."], "caution": "Some of these results are doubtful; see the notes after them.", "structure": {"cell": {"a": 5.699, "b": 4.561, "c": 13.392, "beta": 114.58}, "sites": [["N", "4e", 0.1692, 0.2243, 0.3993], ["H", "4e", 0.0571, 0.0397, 0.3885], ["H", "4e", 0.0606, 0.0874, 0.8867], ["H", "4e", 0.2574, 0.2183, 0.347], ["H", "4e", 0.3141, 0.2279, 0.4782], ["Be", "4e", 0.4162, 0.1569, 0.1787], ["F", "4e", 0.1277, 0.2213, 0.1298], ["F", "4e", 0.4507, 0.738, 0.3934], ["F", "4e", 0.4539, 0.6848, 0.7056]], "relaxed_in": "r²SCAN+rVV10", "starting_structure": "a measured one from the Crystallography Open Database"}, "values": {"has_imaginary_modes": null, "highest_frequency_cm-1": 3519, "optical_frequencies_at_gamma_cm-1": [-12, 40, 42, 43, 43, 55, 94, 104, 115, 124, 124, 126, 139, 177, 185, 188, 190, 192, 209, 212, 213, 217, 236, 238, 254, 260, 272, 273, 278, 287, 298, 299, 306, 327, 329, 331, 334, 342, 344, 364, 372, 374, 382, 400, 402, 421, 428, 434, 437, 456, 460, 464, 467, 474, 480, 608, 608, 646, 646, 745, 746, 800, 844, 845, 873, 925, 926, 929, 950, 1455, 1463, 1469, 1469, 1469, 1477, 1480, 1481, 1510, 1510, 1522, 1524, 1728, 1736, 1739, 1740, 1752, 1757, 1757, 1758, 3156, 3156, 3184, 3221, 3241, 3242, 3242, 3244, 3271, 3274, 3277, 3285, 3501, 3501, 3503, 3504], "highest_longitudinal_frequency_at_gamma_cm-1": 3519, "frequencies_at_zone_boundary_cm-1": {"q = (1/2, 0, 0)": [-15, -7, 49, 63, 71, 86, 88, 94, 94, 94, 112, 117, 129, 131, 133, 142, 169, 182, 183, 191, 192, 205, 207, 213, 231, 238, 251, 255, 265, 265, 270, 275, 291, 291, 298, 302, 315, 317, 340, 341, 345, 352, 366, 368, 374, 383, 396, 410, 415, 429, 431, 432, 456, 462, 465, 470, 476, 477, 607, 608, 646, 646, 744, 745, 801, 818, 848, 852, 932, 950, 968, 1006, 1458, 1460, 1463, 1469, 1472, 1480, 1481, 1485, 1522, 1523, 1525, 1526, 1732, 1734, 1740, 1743, 1749, 1749, 1752, 1753, 3156, 3158, 3185, 3197, 3240, 3242, 3244, 3245, 3268, 3274, 3286, 3304, 3500, 3501, 3512, 3518], "q = (0, 0, 1/2)": [16, 16, 22, 22, 28, 28, 53, 53, 68, 68, 115, 115, 121, 121, 135, 135, 182, 182, 188, 188, 207, 207, 211, 211, 226, 226, 254, 254, 269, 269, 275, 275, 296, 296, 314, 314, 330, 330, 334, 334, 341, 341, 370, 370, 378, 378, 401, 401, 427, 427, 433, 433, 457, 457, 467, 467, 477, 477, 608, 608, 646, 646, 746, 746, 845, 845, 871, 871, 925, 925, 950, 950, 1463, 1463, 1469, 1469, 1476, 1476, 1481, 1481, 1511, 1511, 1523, 1523, 1731, 1731, 1740, 1740, 1755, 1755, 1757, 1757, 3156, 3156, 3222, 3222, 3241, 3241, 3244, 3244, 3272, 3272, 3287, 3287, 3501, 3501, 3505, 3505], "q = (1/2, 0, 1/2)": [22, 22, 60, 60, 68, 68, 91, 91, 93, 93, 115, 115, 131, 131, 139, 139, 172, 172, 191, 191, 199, 199, 212, 212, 227, 227, 258, 258, 266, 266, 267, 267, 291, 291, 301, 301, 318, 318, 340, 340, 349, 349, 364, 364, 380, 380, 403, 403, 423, 423, 432, 432, 459, 459, 468, 468, 476, 476, 608, 608, 646, 646, 745, 745, 808, 808, 851, 851, 938, 938, 990, 990, 1460, 1460, 1465, 1465, 1476, 1476, 1484, 1484, 1522, 1522, 1525, 1525, 1733, 1733, 1742, 1742, 1750, 1750, 1752, 1752, 3157, 3157, 3191, 3191, 3241, 3241, 3245, 3245, 3270, 3270, 3296, 3296, 3500, 3500, 3515, 3515], "q = (0, 1/2, 0)": [47, 47, 65, 65, 82, 82, 92, 92, 99, 99, 116, 116, 162, 162, 165, 165, 171, 171, 182, 182, 222, 222, 229, 229, 250, 250, 254, 254, 258, 258, 272, 272, 299, 299, 314, 314, 334, 334, 344, 344, 357, 357, 358, 358, 371, 371, 376, 376, 385, 385, 400, 400, 473, 473, 481, 481, 556, 556, 559, 559, 722, 722, 737, 737, 849, 849, 859, 859, 925, 925, 931, 931, 1455, 1455, 1456, 1456, 1492, 1492, 1498, 1498, 1506, 1506, 1510, 1510, 1732, 1732, 1741, 1741, 1749, 1749, 1761, 1761, 3166, 3166, 3173, 3173, 3228, 3228, 3235, 3235, 3315, 3315, 3323, 3323, 3500, 3500, 3501, 3501], "q = (1/2, 1/2, 0)": [52, 52, 61, 61, 65, 65, 84, 84, 96, 96, 105, 105, 145, 145, 148, 148, 181, 181, 198, 198, 223, 223, 234, 234, 244, 244, 256, 256, 264, 264, 268, 268, 299, 299, 304, 304, 340, 340, 341, 341, 346, 346, 360, 360, 382, 382, 383, 383, 390, 390, 398, 398, 475, 475, 479, 479, 554, 554, 556, 556, 720, 720, 721, 721, 850, 850, 852, 852, 935, 935, 941, 941, 1458, 1458, 1459, 1459, 1495, 1495, 1500, 1500, 1508, 1508, 1511, 1511, 1731, 1731, 1736, 1736, 1748, 1748, 1756, 1756, 3166, 3166, 3172, 3172, 3229, 3229, 3232, 3232, 3313, 3313, 3318, 3318, 3500, 3500, 3502, 3502], "q = (0, 1/2, 1/2)": [54, 54, 58, 58, 81, 81, 91, 91, 103, 103, 114, 114, 161, 161, 164, 164, 172, 172, 187, 187, 218, 218, 227, 227, 253, 253, 255, 255, 260, 260, 268, 268, 302, 302, 310, 310, 340, 340, 341, 341, 358, 358, 358, 358, 370, 370, 372, 372, 391, 391, 397, 397, 473, 473, 481, 481, 556, 556, 558, 558, 725, 725, 733, 733, 851, 851, 858, 858, 926, 926, 930, 930, 1455, 1455, 1456, 1456, 1492, 1492, 1498, 1498, 1507, 1507, 1510, 1510, 1732, 1732, 1740, 1740, 1749, 1749, 1761, 1761, 3168, 3168, 3171, 3171, 3228, 3228, 3235, 3235, 3316, 3316, 3322, 3322, 3500, 3500, 3500, 3500], "q = (1/2, 1/2, 1/2)": [56, 56, 59, 59, 75, 75, 77, 77, 95, 95, 103, 103, 146, 146, 147, 147, 182, 182, 197, 197, 226, 226, 231, 231, 245, 245, 256, 256, 266, 266, 268, 268, 300, 300, 304, 304, 336, 336, 339, 339, 353, 353, 357, 357, 382, 382, 387, 387, 390, 390, 394, 394, 476, 476, 478, 478, 554, 554, 555, 555, 719, 719, 721, 721, 851, 851, 851, 851, 938, 938, 939, 939, 1458, 1458, 1459, 1459, 1495, 1495, 1500, 1500, 1508, 1508, 1511, 1511, 1732, 1732, 1735, 1735, 1749, 1749, 1756, 1756, 3167, 3167, 3171, 3171, 3230, 3230, 3232, 3232, 3313, 3313, 3317, 3317, 3501, 3501, 3501, 3501]}, "dispersion_cm-1": {"(ζ, 0, 0)": {"ζ = 0": [-12, 0, 0, 0, 40, 43, 43, 46, 55, 94, 104, 115, 124, 124, 127, 139, 177, "…", 3310, 3501, 3503, 3504, 3509], "ζ = 1/4*": [-5, 17, 29, 58, 61, 70, 70, 75, 79, 87, 97, 103, 116, 121, 153, "…", 3307, 3500, 3501, 3510, 3514], "ζ = 1/2": [-15, -7, 49, 63, 71, 86, 88, 94, 94, 94, 112, 117, 129, 131, 133, "…", 3304, 3500, 3501, 3512, 3518]}, "(0, ζ, 0)": {"ζ = 0": [-12, 0, 0, 0, 40, 42, 43, 43, 55, 94, 104, 115, 124, 125, 126, 139, 179, "…", 3277, 3312, 3501, 3501, 3503, 3504], "ζ = 1/8*": [-23, 25, 37, 40, 43, 52, 56, 60, 69, 93, 97, 113, 122, 130, 142, "…", 3290, 3315, 3501, 3501, 3502, 3504], "ζ = 1/4*": [10, 37, 47, 51, 64, 71, 77, 85, 86, 95, 100, 119, 132, 139, 157, "…", 3322, 3500, 3500, 3501, 3502], "ζ = 1/2": [47, 47, 65, 65, 82, 82, 92, 92, 99, 99, 116, 116, 162, 162, 165, 165, 171, 171, 183, 183, 222, 222, 229, 229, 250, 250, 254, 254, 258, 258, "…", 3235, 3235, 3315, 3315, 3323, 3323, 3500, 3500, 3501, 3501]}, "(0, 0, ζ)": {"ζ = 0": [-12, 0, 0, 0, 40, 43, 43, 52, 55, 94, 104, 115, 124, 124, 127, 139, 177, "…", 3288, 3501, 3503, 3504, 3506], "ζ = 1/4*": [-4, 11, 15, 15, 33, 36, 50, 52, 58, 83, 110, 115, 122, 123, 130, "…", 3288, 3501, 3502, 3504, 3505], "ζ = 1/2": [16, 16, 22, 22, 28, 28, 53, 53, 68, 68, 115, 115, 121, 121, 135, 135, 182, 182, 188, 188, 207, 207, 211, 211, 226, 226, 254, 254, 269, 269, "…", 3244, 3244, 3272, 3272, 3287, 3287, 3501, 3501, 3505, 3505]}}, "density_of_states": {"bin_width_cm-1": 200, "percent_of_modes": [19, 26, 10, 4, 7, 0, 0, 11, 7, 0, 0, 0, 0, 0, 0, 3, 8, 4], "percent_imaginary": 0.1}, "mean_frequency_cm-1": null, "zero_point_energy_meV_per_atom": null, "vibrational_entropy_J_per_K_mol_atoms": null, "isochoric_heat_capacity_J_per_K_mol_atoms": null}, "ground_state": {"method": "r²SCAN+rVV10", "program": "our DFT code", "energy_above_hull_meV_per_atom": 0, "magnetic_order": "none"}, "notes_on_the_results": {"notes": ["The force constants are from frozen waves at 8 distinct wavevectors, on a superlattice that is at least 9 Å across. One more wave was calculated, where the interpolation was imaginary. One further wave was calculated apart, and the interpolation doesn't use it.", "It isn't settled whether any mode is imaginary. The lowest calculated mode is 15i cm⁻¹ at q = (1/2, 0, 0). That mode's stiffness is within the calculation's noise of zero. It has 78% of its kinetic energy on F and 14% on N. F moves furthest.", "The sums over the modes don't count as values, since they need every mode to be real, which is in doubt. With every imaginary mode, which is 0.1% of all, taken as a real one of the same size, the sums over the zone give a mean frequency of 1028 cm⁻¹, a zero-point energy of 191.1 meV per atom, and at 298 K an entropy of 14.4 and a heat capacity of 12.7 J/(K·mol of atoms). The lowest gap in the spectrum runs from 609 to 646 cm⁻¹.", "The dispersion's lines are in the reciprocal axes of the conventional cell, and run from Γ up to the wave that doubles the primitive cell. A point with * is interpolated, which is least sure for the lowest branches, and can make a real mode imaginary. At ζ = 0 the longitudinal modes have their shift for that direction. On a superlattice under 10 Å across, a low mode with * can be off by half or more, as one was in our test of HfVGe. A mode with * that lies below the lowest calculated one may be the interpolation's own error. Here the interpolation may well make the lowest modes too soft. Only the lowest and the highest modes are listed, and … stands for the rest.", "The remaining notes are on the crystal's structure and ground state.", "Its volume ends 7% smaller than in the measured structure from which it began. The calculation leaves out thermal and zero-point expansion.", "The crystal's relaxation began in space group Pc with 36 atoms in the primitive cell, and ended within 0.03 Å of the higher symmetry of space group P2_1/c."]}, "run_times": {"this_property": ["Our DFT code, r²SCAN+rVV10 single point, 304 runs: from 5 s (36 atoms, 48 k-points) to 68 s (216 atoms, 8 k-points) on 16 vCPUs, summing to 95 min.", "Our DFT code, r²SCAN DFPT permittivity and Born charges with their ground state (36 atoms, 32 k-points, further k-points of its own for the field's response): 16 s on 16 vCPUs (AMD EPYC).", "phonopy, phonon spectrum and thermal properties from given force constants (36 atoms): 43 s on 4 vCPUs (Intel Xeon).", "phonopy, phonon density of states from given force constants (36 atoms): 9 s on 4 vCPUs (Intel Xeon).", "phonopy, phonon dispersion from given force constants (36 atoms): 3 s on 4 vCPUs (Intel Xeon).", "Together these used 26 vCPU-hours."]}}